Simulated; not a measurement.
{"formula": "MgGa2TeSe3", "space_group": "P1", "property": "band gap under pressure", "method": {"name": "r²SCAN+rVV10, from cells of slightly less and more volume with the shape and atoms relaxed, at 0 K", "program": "dft", "known_error": "In our tests of r²SCAN on nine mostly stiff crystals without moments, the gap's dE/d ln V was on average 1.0 eV from the measured one and its dE/dP 7 meV per GPa, though a soft crystal's error per GPa can be many times that."}, "notes": ["The slopes leave out spin–orbit coupling, which can change them.", "The remaining notes are on the crystal's structure and ground state.", "The gap in r²SCAN+rVV10 is typically 20 to 30% too narrow, by our tests.", "With spin–orbit coupling a gap in r²SCAN+rVV10 is usually too narrow, so it needn't be nearer the real one than the gap without."], "structure": {"cell": {"a": 5.793, "b": 5.902, "c": 6.788, "alpha": 114.2, "beta": 114.46, "gamma": 91.08}, "sites": [["Mg", "1a", 0, 0, 0], ["Ga", "1a", 0.2162, 0.741, 0.4792], ["Ga", "1a", 0.4719, 0.5121, 0.9875], ["Te", "1a", 0.5948, 0.1405, 0.7038], ["Se", "1a", 0.0963, 0.6036, 0.7213], ["Se", "1a", 0.3761, 0.402, 0.2564], ["Se", "1a", 0.8447, 0.8723, 0.2533]], "relaxed_in": "r²SCAN+rVV10", "starting_structure": "a calculated one from the Open Quantum Materials Database"}, "values": {"gap_slope_with_pressure_meV_per_GPa": 73.4, "gap_slope_with_log_volume_eV": -2.76, "least_direct_gap_slope_with_log_volume_eV": -2.76, "hydrostatic_bulk_modulus_GPa": 37.6}, "ground_state": {"method": "r²SCAN+rVV10", "program": "dft", "energy_above_hull_meV_per_atom": 23, "band_gap_eV": 2.22, "band_gap_with_spin_orbit_eV": 2.1, "magnetic_order": "none"}, "notes_on_the_results": {"notes": ["With 2% less and more volume (steps of 0.02 in ln V), and the shape and atoms relaxed, the pressure changes by +0.78 and −0.72 GPa, which is a bulk modulus of 37.6 GPa. Each 1% of volume changes a by 0.38%, b by 0.38% and c by 0.23%, and the angles too.", "The r²SCAN+rVV10 gap changes by +52 meV when squeezed and by −58 meV when stretched, so dE/d ln V is −2.76 eV and dE/dP is 73.4 meV per GPa.", "The gap stays direct, so the least direct gap has nearly the same slope."]}, "run_times": {"this_property": ["r²SCAN+rVV10 relaxation in a fixed cell, 9 runs (7 atoms, 280 k-points): from 29 s (2 steps) to 77 s (5 steps) on 16 vCPUs (AMD EPYC), summing to 7.3 min.", "r²SCAN+rVV10 single point with band energies, 3 runs (7 atoms, 4×4×4 k-mesh, bands at 106 k-points): 10 to 14 s each on 16 vCPUs (AMD EPYC), summing to 37 s.", "Together these used 2.1 vCPU-hours."]}}